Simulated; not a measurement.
{"formula": "SrLa2Pt", "space_group": "R3m", "property": "optical response and colour of a metal", "method": {"name": "r²SCAN", "program": "dft", "known_error": "In our tests on 21 metals, its reflectance near 633 nm missed the measured one by 4 percentage points in the median, but by 19 to 28 in copper, TiN and AuAl₂, and in an earlier test by 38 in VN."}, "notes": ["The spectrum is that of independent particles, without local fields or spin–orbit coupling. The free electrons' damping isn't calculated, but taken as 0.1 eV. The transitions between bands are smeared by 0.1 eV, and their lifetimes, which would smooth peaks and dips, are left out.", "A reflectance is a flat surface's at normal incidence, and the colour is that of its mirror reflection in daylight. They and ε are means over polarisations. The film is free-standing and has that mean ε, and the sunlight is AM1.5G. The sphere is far smaller than the wavelength, and a value for a range is a mean over photon energy.", "These are the figures of the magnetic order that is given, and can change much with that order. The plasma energy and colour can be far off if the moments are false. r²SCAN misplaces the f levels of La, so the transitions from or to them are unreliable.", "The lowest plasmon is taken as the first energy at which ε₁ rises through zero with an ε₂ under 2, or under 5 if that zero is sharp. The strongest peak of energy loss can lie far higher.", "The remaining notes are on the crystal's structure and ground state.", "r²SCAN can give a metal moments that are too large, or that the real one lacks, and can choose the wrong order."], "values": {"unscreened_plasma_energy_of_free_electrons_eV": 1.98, "least_unscreened_plasma_energy_over_polarisations_eV": 1.7, "polarisation_of_plasmon_and_onset": "across c", "lowest_plasmon_eV": 7.19, "interband_onset_eV": null, "reflectance_percent": {"450 nm": 46, "550 nm": 54, "633 nm": 59, "650 nm": 59}, "permittivity_at_633_nm": {"ε1": -6.2, "ε2": 12}, "interband_ε2": {"0.5 eV": 68, "0.75 eV": 40, "1 eV": 30, "1.25 eV": 24, "1.5 eV": 17, "2 eV": 11, "3 eV": 4.7, "5 eV": 5.1}, "plasmonic_quality_−ε1/ε2_at_633_nm": 0.53, "colour_CIELAB": {"L*": 79, "a*": 0, "b*": 8, "C*": 8}, "sunlight_absorbed_by_an_opaque_piece_percent": 43, "daylight_through_a_10_nm_film_percent": 42, "width_of_hyperbolic_range_eV": 0.0, "absorption_of_a_small_sphere_in_water_um2_per_um3": {"400 to 700 nm": 38, "700 to 1350 nm": 7.1}, "mean_interband_ε2_from_800_to_2500_nm": 33}, "structure": {"cell": {"a": 4.308, "c": 30.326}, "sites": [["Sr", "3a", 0, 0, 0], ["La", "3a", 0, 0, 0.2197], ["La", "3a", 0, 0, 0.4502], ["Pt", "3a", 0, 0, 0.8354]], "relaxed_in": "r²SCAN", "starting_structure": "a calculated one from the Alexandria database"}, "ground_state": {"method": "r²SCAN", "program": "dft", "energy_above_hull_meV_per_atom": 64, "magnetic_order": "ferromagnetic", "kind_of_order_is_decided_in_this_method": false}, "notes_on_the_results": {"notes": ["The free electrons' plasma energy is 1.98 eV (2.1 across c and 1.7 along c). The plasmon is given for light polarised across c, where the crystal conducts best. That polarisation's ε₁ first rises through zero at 0.20 eV, but with an ε₂ of 140 that is too damped to count as a plasmon. The lowest zero that is sharp, or has little loss, is the plasmon at 7.19 eV. By axis, the lowest plasmons are: 7.19 eV (a zero at 0.20 eV is too damped) across c and 3.34 eV (a zero at 0.10 eV is too damped) along c.", "Up to 8 eV, the mean ε₂ of the transitions between bands has local peaks of 7.9 at 4.6 eV, 4.5 at 5.9 eV and 2.8 at 7.7 eV. For light polarised across c, the ε₂ of the transitions between bands is already over 1 at 0.3 eV, the lowest energy that is looked at, so no onset is given. A clear window, in which it stays under 1 just above the plasmon, is looked for only where the plasmon lies under 5 eV.", "At 633 nm, depending on the polarisation, it reflects 60% across c and 55% along c, a contrast of 5 points.", "Between 0.5 and 5 eV, a small sphere of it in water absorbs with its most prominent peak at 3.15 eV, where its cross-section for each volume is 77 μm² per μm³ and ε is −1.9 + 3.5i for the polarisation that absorbs most. The sphere's plasmon needs ε₁ near −3.5 and a small ε₂.", "From 7.19 eV to 7.48 eV, ε₁ is negative for one polarisation and positive for another, and that is the widest of several such stretches. But to count as hyperbolic it has to be larger in size than ε₂ in both, and no such range is 0.05 eV wide. Within that stretch it comes nearest at 7.28 eV, where ε is 0.20 + 2.3i across c and −0.77 + 1.8i along c."]}, "run_times": {"this_property": ["r²SCAN single point with independent-particle optics (4 atoms, 1,728 k-points, 104 bands, k·p interpolation between the k-points, spin-polarised): 2.2 min on 16 vCPUs (AMD EPYC)."]}}